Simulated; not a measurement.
{"formula": "MgTe2", "space_group": "Pa-3", "property": "point defect", "of": {"defect": "O on Te's site"}, "method": {"name": "HSE06 supercell at one k-point, with the atoms held where r²SCAN+rVV10 left them after a search in PBEsol, and corrected for its size", "program": "VASP 6.6.1, with our DFT code for the band gap and the permittivities, and pydefect 0.10.1 for the correction", "known_error": "This sort of defect wasn't checked systematically, but donors' levels deeper than 0.1 eV were 0.3 eV from measured ones on average, and anion vacancies' 0.5 eV."}, "notes": ["Charges from +2 to −2 were calculated, in a supercell of 48 atoms whose images lie 12.2 Å apart. There, at one mean-value k-point, away from Γ, VASP relaxed 14 defect structures with PBEsol, and then, with r²SCAN+rVV10, the best at each charge that the defect held. A relaxation stops, often at its first step in the second functional, once it is predicted to gain under 4 meV more in the first or 8 meV in the second, and that gain is counted. One that runs out of steps may have up to 50 meV left. The size correction (after Kumagai and Oba) uses a static permittivity of 12.5.", "An electron that might trap itself beside it wasn't sought. Only the nearest neighbours are listed, so longer bonds may be left out.", "The remaining notes are on the crystal's structure and ground state.", "The gap in r²SCAN+rVV10 is typically 20 to 30% too narrow, by our tests."], "values": {"host_band_gap_eV": 1.82, "stable_charges": [0, -1, -2], "transition_levels": [{"charges": "0/-1", "above_valence_band_eV": 0.51, "below_conduction_band_eV": 1.31}, {"charges": "-1/-2", "above_valence_band_eV": 0.8, "below_conduction_band_eV": 1.02}]}, "structure": {"cell": {"a": 7.044}, "sites": [["Mg", "4a", 0, 0, 0], ["Te", "8c", 0.3868, 0.3868, 0.3868]], "relaxed_in": "r²SCAN+rVV10", "starting_structure": "a measured one from the Crystallography Open Database"}, "ground_state": {"method": "r²SCAN+rVV10", "program": "our DFT code", "energy_above_hull_meV_per_atom": 0, "magnetic_order": "none"}, "notes_on_the_results": {"notes": ["VASP then ran HSE06 on three of the defect's structures and on the perfect cell, with the atoms held. Those are the states that were stable in r²SCAN or might become so, and the hybrid hasn't tested any other charge. The valence-band top is the perfect cell's highest level, moved by r²SCAN's step from its k-point to the true top, and the gap of 1.8 eV is HSE06's by our DFT code. These values leave out spin–orbit coupling, which narrows the ground state's gap by 0.07 eV.", "As the Fermi level rises through the gap, the defect's charge goes from 0 to −1, then −2. (0/−1) lies 0.51 eV above the valence-band top and 1.31 eV below the conduction-band bottom. (−1/−2) lies 0.80 eV above the valence-band top and 1.02 eV below the conduction-band bottom. No positive state was found to be stable in the gap.", "Counting from the valence-band top, the study from r²SCAN+rVV10's energies, in the same gap, has (0/−1) at 0.39 eV; (−1/−2) at 0.88 eV.", "At a charge of 0, it has 3 Mg at 2.17 Å and 1 Te at 2.16 Å, where Te had 1 Te at 2.76 Å and 3 Mg at 2.95 Å, and 3 Mg atoms have moved 0.8 to 0.9 Å towards the defect's site. At a charge of −1, with one unpaired electron and 65% of the atoms' spin on one Te, it has 3 Mg at 1.96 Å, where Te had 1 Te at 2.76 Å and 3 Mg at 2.95 Å (of which 1 Te is now 3.07 Å away), and lies 0.3 Å off the site, and 3 Mg atoms have moved 0.9 to 1.0 Å towards the defect's site. At a charge of −2, it has 3 Mg at 1.92 Å, where Te had 1 Te at 2.76 Å and 3 Mg at 2.95 Å (of which 1 Te is now 3.34 Å away), and lies 0.6 Å off the site, and 3 Mg atoms have moved 1.0 Å towards the defect's site."]}, "run_times": {"this_property": ["Our DFT code, r²SCAN single point, 2 runs (12 atoms): 5 s (32 k-points) and 13 s (108 k-points) on 4 vCPUs.", "Our DFT code, r²SCAN single point with band energies, 3 runs (12 atoms): from 7 s (32 k-points, bands at 9 k-points) to 11 s (32 k-points, bands at 33 k-points) on 4 vCPUs, summing to 26 s.", "Our DFT code, HSE06 single point with band energies (12 atoms, 54 k-points, bands at 1 k-point): 61 s on 16 vCPUs (AMD EPYC).", "Our DFT code, r²SCAN DFPT Γ-point phonons, permittivity and Born charges with their ground state (12 atoms, 5×5×5 k-mesh, further k-points of its own for the field's response): 54 s on 16 vCPUs (AMD EPYC).", "pydefect, finite-size charge corrections, 17 runs: 2 to 4 s each on 4 vCPUs, summing to 46 s.", "Its runs, timed or not, include those on the perfect crystal, and the semilocal search for the defect's structures."]}}